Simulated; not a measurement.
{"formula": "MgGa2SiN4", "space_group": "I-42m", "property": "spin–orbit splittings at the band edges", "method": {"name": "r²SCAN with spin–orbit coupling", "program": "dft", "known_error": "In our tests on 11 semiconductors with no atom heavier than tellurium, r²SCAN's split-off energies were typically 5% under the measured ones (in Carrier and Wei, arXiv:cond-mat/0403409), while its gaps are usually too narrow, and its spin splittings have had only one test against measurement (Sakano et al., arXiv:1205.3005)."}, "notes": ["The bands, and so the gap, were made self-consistent with spin–orbit coupling, with no atom moved.", "Coordinates of k are in the reciprocal axes of the conventional cell.", "The remaining notes are on the crystal's structure and ground state.", "The gap in r²SCAN is typically 20 to 30% too narrow, by our tests."], "values": {"r²SCAN_gap_without_the_coupling_eV": 3.32, "r²SCAN_gap_with_the_coupling_eV": 3.32, "valence_top_at": "zone-boundary point k = (0.5, 0.5, 0)", "conduction_bottom_at": "Γ", "valence_spin_splitting_meV": 0, "valence_spin_splitting_coefficient_α_eV_Å": "under 0.05", "conduction_spin_splitting_meV": 0, "conduction_spin_splitting_coefficient_α_eV_Å": "under 0.05"}, "structure": {"cell": {"a": 4.538, "c": 8.505}, "sites": [["Mg", "2a", 0, 0, 0], ["Ga", "4d", 0, 0.5, 0.25], ["Si", "2b", 0, 0, 0.5], ["N", "8i", 0.2212, 0.2212, 0.3793]], "relaxed_in": "r²SCAN", "starting_structure": "a calculated one from the Alexandria database"}, "ground_state": {"method": "r²SCAN", "program": "dft", "energy_above_hull_meV_per_atom": 29, "magnetic_order": "none"}, "notes_on_the_results": {"notes": ["Without the coupling, neither edge is a threefold level that lies clear of the other bands, so no split-off energy is given.", "Spins at the valence edge: the band's two branches lie within 1 meV of each other. Near the zone-boundary point k = (0.5, 0.5, 0) they have no splitting that is linear in k, or one with a coefficient under 0.05 eV Å.", "Spins at the conduction edge: the band's two branches lie within 1 meV of each other. Near Γ they have no splitting that is linear in k, or one with a coefficient under 0.05 eV Å."]}, "run_times": {"this_property": ["r²SCAN+SOC single point with band energies (8 atoms, 5×5×5 k-mesh, with a search for the band edges): 22 s on 16 vCPUs (AMD EPYC)."]}}